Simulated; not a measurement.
{"formula": "Ba6As3P", "space_group": "P2_1/c", "property": "electric field gradients and quadrupole couplings", "method": {"name": "r²SCAN+rVV10", "program": "dft", "known_error": "In our tests on 74 crystals, 83 quadrupole couplings of various elements lay typically 10% from the measured ones, and within 25% four times in five, though small ones can be far off."}, "notes": ["The gradients are for atoms at rest. Vzz is the tensor's principal value of largest size. A coupling is the size of eQVzz/h, for the isotope's tabulated quadrupole moment Q (Stone, IAEA, INDC(NDS)-0833, 2021). A site's number counts its element's sites in the structure's order."], "caution": "The crystal's structure or ground state is in some doubt; see the notes after the results.", "structure": {"cell": {"a": 8.101, "b": 8.629, "c": 13.994, "beta": 125.21}, "sites": [["Ba", "4e", 0.1012, 0.0836, 0.2528], ["Ba", "4e", 0.2619, 0.6833, 0.0746], ["Ba", "4e", 0.3931, 0.1871, 0.074], ["As", "2a", 0, 0, 0], ["As", "4e", 0.2775, 0.077, 0.7508], ["P", "2d", 0.5, 0, 0.5]], "relaxed_in": "r²SCAN+rVV10", "starting_structure": "a calculated one from the Alexandria database"}, "values": {"sites": {"Ba1": {"Vzz_1e21_V_per_m2": 15.5, "asymmetry": 0.1, "isotope": "137Ba", "quadrupole_coupling_size_MHz": 88.3, "highest_NQR_line_MHz": 44.2}, "Ba2": {"Vzz_1e21_V_per_m2": -16.0, "asymmetry": 0.59, "isotope": "137Ba", "quadrupole_coupling_size_MHz": 91.6, "highest_NQR_line_MHz": 48.4}, "Ba3": {"Vzz_1e21_V_per_m2": -16.3, "asymmetry": 0.54, "isotope": "137Ba", "quadrupole_coupling_size_MHz": 93.1, "highest_NQR_line_MHz": 48.7}, "As1": {"Vzz_1e21_V_per_m2": 6.1, "asymmetry": 0.18, "Vzz_axis": "at 69° to its shortest bond (to Ba)", "isotope": "75As", "quadrupole_coupling_size_MHz": 45.9, "highest_NQR_line_MHz": 23.1}, "As2": {"Vzz_1e21_V_per_m2": -5.52, "asymmetry": 0.41, "Vzz_axis": "towards a neighbouring Ba", "isotope": "75As", "quadrupole_coupling_size_MHz": 41.5, "highest_NQR_line_MHz": 21.4}, "P": {"Vzz_1e21_V_per_m2": 2.38, "asymmetry": 0.23}}}, "ground_state": {"method": "r²SCAN+rVV10", "program": "dft", "energy_above_hull_meV_per_atom": 61, "magnetic_order": "none"}, "notes_on_the_results": {"notes": ["By Löwdin's projections, As1's p orbital along the axis of Vzz holds 1.32 electrons, and the two across it 1.36 each on average; As2's p orbital along the axis of Vzz holds 1.35 electrons, and the two across it 1.34 each on average. These counts move charge from anions to cations, so they compare only between sites with like neighbours, and to about 0.03 electron. In our tests an imbalance of under 0.2 electron followed the gradient poorly.", "The remaining notes are on the crystal's structure and ground state.", "At its size, the gap in r²SCAN+rVV10 is typically 20 to 40% too narrow, by our tests, and can be under half the real one."]}, "run_times": {"this_property": ["r²SCAN+rVV10 single point with electric field gradients (20 atoms, 60 k-points): 22 s on 16 vCPUs (AMD EPYC).", "r²SCAN+rVV10 single point (20 atoms, 60 k-points): 29 s on 16 vCPUs (AMD EPYC).", "Together these used 14 vCPU-minutes."]}}